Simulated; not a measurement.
{"formula": "Zr3Ru4In", "space_group": "R-3m", "property": "Bader charges", "method": {"name": "r²SCAN, with Bader's analysis of the density", "program": "our DFT code", "known_error": "In our tests on over 100 crystals, our DFT code's and VASP's mean charges of an element differed by 0.01 e in the median, and by about 0.3 e at most, in perchlorates, where our DFT code's match a calculation with all the electrons."}, "notes": ["Sites are numbered by element in the order of the structure's list, and are given only where an element's atoms differ by 0.05 e or more.", "A Bader charge is not an oxidation state: in a salt it's usually smaller, and in an alloy it also counts how the atoms share the space.", "Our own script averages the atoms' charges, and gives any maximum of the density on a bond between two like atoms of a non-metal or metalloid to those atoms.", "Electrons between the atoms, as in an electride, count as an atom's unless the density has a maximum there."], "values": {"mean_charges_e": {"Zr": 1.57, "Ru": -1.26, "In": 0.31}, "charges_of_unlike_sites_e": {"Ru1": -1.23, "Ru2": -1.29}, "mean_basin_volumes_Å3": {"Zr": 12.8, "Ru": 20.4, "In": 16.2}}, "structure": {"cell": {"a": 4.588, "c": 22.378}, "sites": [["Zr", "3a", 0, 0, 0], ["Zr", "6c", 0, 0, 0.246], ["Ru", "6c", 0, 0, 0.1213], ["Ru", "6c", 0, 0, 0.3731], ["In", "3b", 0, 0, 0.5]], "relaxed_in": "r²SCAN", "starting_structure": "a calculated one from the Alexandria database"}, "ground_state": {"method": "r²SCAN", "program": "our DFT code", "energy_above_hull_meV_per_atom": 0, "magnetic_order": "none"}, "run_times": {"this_property": ["Our DFT code, r²SCAN single point with Bader charges (8 atoms, 864 k-points): 22 s on 4 vCPUs (AMD EPYC)."]}}